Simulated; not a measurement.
{"formula": "CaRuO3", "space_group": "Pnma", "property": "magnetic ground state among collinear orders", "method": {"name": "r²SCAN", "program": "dft", "known_error": "On oxides and halides that come out as metals without a U in our tests, it told rightly whether a magnet has a net moment or is an antiferromagnet in 25 of 44, and gave moments to 32 of 38 that have no magnetic order."}, "notes": ["The moments are spins alone, and a site's is that within a sphere whose radius is about 0.4 of its atom's shortest bond. That holds only a third to three quarters of a 4d or 5d ion's spin.", "A label such as O1 counts that element's sites, in the structure's order.", "Without a U, r²SCAN can turn an insulating oxide or halide with moments into a metal.", "r²SCAN can give a metal moments that are too large, or that the real one lacks, and can choose the wrong order."], "caution": "Some of these results are doubtful; see the notes after them.", "values": {"magnetic_order": "ferromagnetic", "kind_of_order_is_decided_in_this_method": true, "net_moment_μB_per_formula_unit": 2.0, "magnetisation_T": 0.41, "site_moments_μB": {"Ru": 1.14, "O1": 0.16, "O2": 0.16}, "spin_polarisation_at_fermi_level_percent": -100, "whole_band_gap_of_the_insulating_spin_eV": 1.45, "list_of_orders": [{"order": "parallel spins", "energy_meV_per_magnetic_atom": 0}, {"order": "spins opposed in half of the Ru–Ru pairs at 3.83 Å, none at 3.85 Å and none at 5.34 Å", "energy_meV_per_magnetic_atom": 21}, {"order": "spins opposed in all of the Ru–Ru pairs at 3.83 Å, none at 3.85 Å and none at 5.34 Å", "energy_meV_per_magnetic_atom": 43}, {"order": "spins opposed in none of the Ru–Ru pairs at 3.83 Å, half at 3.85 Å and all at 5.34 Å", "energy_meV_per_magnetic_atom": 54}, {"order": "spins opposed in all of the Ru–Ru pairs at 3.83 Å, all at 3.85 Å and none at 5.34 Å", "energy_meV_per_magnetic_atom": 146}]}, "structure": {"cell": {"a": 5.548, "b": 7.655, "c": 5.338}, "sites": [["Ca", "4c", 0.0599, 0.25, 0.4836], ["Ru", "4a", 0, 0, 0], ["O", "4c", 0.4735, 0.25, 0.5963], ["O", "8d", 0.2024, 0.5482, 0.6976]], "relaxed_in": "r²SCAN", "starting_structure": "a measured one from the Crystallography Open Database"}, "measured": ["Measurements find no magnetic order, down to millikelvin temperatures (quoted by Bradarić et al., arXiv:1712.04471, 2017)."], "ground_state": {"method": "r²SCAN", "program": "dft", "energy_above_hull_meV_per_atom": 0}, "notes_on_the_results": {"notes": ["By their coarse meshes of k-points, the list's energies can be several meV off.", "The polarisation is averaged over about 0.1 eV, and is negative since it favours the minority spin.", "The pairs that O bridges at over 140° are Ru–O–Ru at 3.83 Å (149°) and 3.85 Å (149°).", "This is the lowest state found from 17 collinear starts. The list's distances and energies, per Ru, are from rougher runs with fewer k-points, on the structure relaxed from parallel spins. With the two compared states relaxed and with the full k-points, the best other state of short period lies 36 meV per Ru higher. An order that turns over less often, as with two layers up and two down, lies closer to parallel spins, at +17.7 meV per Ru with the full k-points, but isn't counted as the best other state. The list leaves out further states, from +55 up.", "It is a half-metal, with its gap in the majority spin.", "The ground state leaves out spin–orbit coupling, which is strong on Ru, and can change or remove the moments, and with them the order and any gap."]}}